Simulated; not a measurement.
{"formula": "LiNi4Cd", "space_group": "F-43m", "property": "orbital make-up of the electronic states", "method": {"name": "r²SCAN, with Löwdin's projections of the states", "program": "our DFT code", "known_error": "In our tests on 61 crystals, our DFT code and VASP agreed within 0.05 eV on a centre and 1 point on a share nine times in ten, but another choice of orbitals often changes a share by 10 to 60% of itself, and typically moves a centre by 0.1 eV, or by 0.3 for an early metal's d and 0.7 for a metal's p."}, "notes": ["Our DFT code projects the states on free atoms' orbitals, made orthogonal by Löwdin's method, and our own script averages over energy, so counts and shares are approximate.", "A shell's centre is the mean energy of the middle 80% of its filled states, over all its element's atoms, and its marks are the means around their 10% and 90% points. Its count includes its share of the bonds, so a formally empty shell has one too.", "In our tests against measurement (in arXiv:1505.05245 and arXiv:2007.11150), r²SCAN put the d states of Zn and Cd 1.6 to 3.2 eV too high.", "Energies are from the Fermi level, and states are counted down to −12 eV, or −17 for Cd 4d. A shell may have gaps between its marks, so its centre is a mean and needn't be a level. Weight in a distant band can pull a mark far out, and the centre too.", "Densities of states are of both spins, and are converged to about 5%, except beside narrow peaks and in dips. Those at the Fermi level are averaged over about 0.1 eV, so beside a steep edge they take in its tail.", "The rest of the states lies in shells that aren't named, such as most elements' outer s, or in no orbital, as between the atoms. Most metals' empty p shells aren't projected on, so their neighbours' counts and shares take in part of that weight."], "caution": "The crystal's structure or ground state is in some doubt; see the notes after the results.", "structure": {"cell": {"a": 6.716}, "sites": [["Li", "4a", 0, 0, 0], ["Ni", "16e", 0.6253, 0.6253, 0.6253], ["Cd", "4c", 0.25, 0.25, 0.25]], "relaxed_in": "r²SCAN", "starting_structure": "a calculated one from the Alexandria database"}, "values": {"filled_shells": {"Ni 3d": {"electrons_per_atom": 8.9, "centre_eV": -1.79, "lower_mark_eV": -3.4, "upper_mark_eV": -0.5}, "Cd 4d": {"electrons_per_atom": 10.0, "centre_eV": -8.89, "lower_mark_eV": -9.0, "upper_mark_eV": -8.8}}, "states_at_the_fermi_level_per_eV_per_atom": 0.61, "mean_states_per_eV_per_atom_in_ranges_from_the_fermi_level": {"−1.5 to 0 eV": 1.89, "−0.3 to 0 eV": 1.04, "0 to 0.3 eV": 0.63, "0 to 1.5 eV": 0.48}, "shares_at_the_fermi_level_percent": {"Ni 3d": 83, "the rest": 17}, "states_at_the_fermi_level_per_eV_per_atom_of_its_element": {"Ni 3d": 0.76, "Cd 4d": 0.007}}, "ground_state": {"method": "r²SCAN", "program": "our DFT code", "energy_above_hull_meV_per_atom": 86, "magnetic_order": "ferromagnetic"}, "notes_on_the_results": {"notes": ["Within 1.5 eV of the Fermi level the density of states, per eV and atom and averaged over about 0.1 eV, is highest (3.52) at −0.95 eV. It stays above half of that from −1.23 to −0.78 eV. Within 1.5 eV of the Fermi level it is lowest (0.32) at +1.45 eV.", "The remaining notes are on the crystal's structure and ground state.", "DFT often gives a metal weak moments that the real one lacks, so this one's may not be real."]}, "run_times": {"this_property": ["Our DFT code, r²SCAN single point with density of states (6 atoms, 9×9×9 k-mesh, 17×17×17 k-mesh for the density of states, spin-polarised): 38 s on 4 vCPUs (AMD EPYC)."]}}